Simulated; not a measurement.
{"material": "amorphous AlTaO₄ on GaAs", "family": "amorphous insulators on silicon, germanium and other cubic channels", "design": {"channel": "GaAs", "host": "Al", "guest": "Ta", "share": 0.5, "nitrogen": 0}, "what": "one periodic stack of amorphous AlTaO₄ and GaAs(001), with two interfaces", "formula": "Al23Ga48Ta23As40O104", "method": "A stack is periodic, with two abrupt interfaces on GaAs(001), and has no native oxide, interlayer, hydrogen or fixed charge. Both of the channel's faces end in Ga. The insulator has just enough extra anions to take the electrons of the faces' cut bonds. The insulator was melted and quenched between the faces by the learned potential PET-MAD, with every mass set to 25 u, under restraints that keep the channel whole, its back bonds free of anions, the anions apart and the film unpolarised. Then r²SCAN relaxed it for up to about eight steps at one k-point, with the channel's inner planes held, and lined up the two sides by the potentials at their atoms. The insulator's edges are medians over 6 cells of the glass alone, which PET-MAD quenched and r²SCAN relaxed. They are from PBE0 with 1/ε∞ of exact exchange, in one snapshot of PET-MAD's zero-point and 300 K vibrations. The channel's edges are HSE06's at r²SCAN's lattice, with the valence edge raised as spin–orbit coupling raises r²SCAN's. The code is our DFT code, but for the channel's lattice and spin–orbit shift and the glass's ε∞, which are VASP's.", "check_against_measurements": {"summary": "This method failed its check, against internal photoemission from one group on 12 channels and photoemission from seven groups on silicon. Between channels, a change in the insulator's conduction edge over the channel's valence edge was 0.68 eV off (root mean square), where 0.5 was allowed and predicting no change gives 0.70. A change of insulator was 0.69 eV off for electrons, against 0.64, and 0.87 for holes, against 0.92. Without silica, both were about twice as far off as predicting no change. Against internal photoemission, the conduction edges of insulators other than silica lay 0.5 eV too low on silicon, on average, and 0.5 eV too high on germanium. Barriers for holes were 0.7 eV too high on average, and Al₂O₃'s and HfO₂'s on silicon 0.9 to 2.3 eV too high. Nine of the alloy channels weren't compared, SiGe among them. The channel's gap, which the barrier for electrons subtracts, is unchecked, as are the density, the permittivity and the bonds.", "properties": {}}, "caveats": ["The potential feels no long-range field, and it sets where the ions near the interface end up, and so the interface's dipole. Melting eight pairs again in r²SCAN moved their mean barriers by up to 0.7 eV, and the standard errors leave that out.", "A stack has a gap if r²SCAN gives it over 0.3 eV at its one k-point. The others are averaged in, and the mean is unsound if they are the majority.", "By our own rule, a cell is partly crystallised if its cations' strongest Bragg peak is over half a perfect crystal's. Glassy ones have 0.15 to 0.4 of it, and some lie between.", "The hybrid's gaps of these glasses can miss those of real films by about 2 eV either way. Silica's is 9.9 eV against a measured 8.9 (Afanas'ev and Stesmans, 2000)."], "against_photoemission": "This very pair wasn't compared. In the check's Al₂O₃ on GaAs, the insulator's conduction edge over the channel's valence edge is 0.12 eV below one group's measured value, and the barrier for holes is 1.19 eV above what follows from that group's gap of the insulator. In the check's AlLaO₃ on GaAs, the insulator's conduction edge over the channel's valence edge is 0.48 eV above one group's measured value, and the barrier for holes is 0.13 eV below what follows from that group's gap of the insulator. This design may miss by another amount.", "this_stack": {"electron_barrier_ev": 1.632, "hole_barrier_ev": 3.498, "r2scan_gap_at_one_k_point_ev": 1.574}, "mean_of_all_stacks": {"electron_barrier_ev": 1.61, "hole_barrier_ev": 3.52, "percent_with_a_gap": 100.0}, "partly_crystallised": false, "strongest_bragg_peak_of_the_cations": 0.172, "mean_atom_of_the_channel_faces": {"bonds_to_insulator_anions": 2.062, "bonds_to_insulator_cations": 0.312, "bonds_along_the_face": 0.0, "share_with_under_four_bonds": 0.062}, "largest_force_left_ev_angstrom": 0.398, "quench_ps": 14.1, "structure_from_learned_potential": {"lattice_angstrom": [[11.336, 0.0, 0.0], [0.0, 11.336, 0.0], [0.0, 0.0, 31.784]], "sites_fractional": [["Ga", 0.0395, 0.0276, 0.443], ["Ga", 0.2521, 0.2372, 0.4381], ["Ga", 0.001, 0.5168, 0.436], ["Ga", 0.2261, 0.7436, 0.4366], ["Ga", 0.5078, 0.945, 0.4755], ["Ga", 0.7953, 0.3225, 0.4498], ["Ga", 0.5205, 0.5293, 0.4525], ["Ga", 0.7467, 0.7228, 0.4474], ["As", 0.1292, 0.3781, 0.4005], ["As", 0.393, 0.1122, 0.4027], ["As", 0.1354, 0.893, 0.3929], ["As", 0.3785, 0.626, 0.4041], ["As", 0.6269, 0.3874, 0.4058], ["As", 0.8831, 0.1473, 0.4088], ["As", 0.6261, 0.8775, 0.4107], ["As", 0.8685, 0.6293, 0.3928], ["Ga", 0.0018, 0.2528, 0.3568], ["Ga", 0.2669, 0.0142, 0.3536], ["Ga", 0.004, 0.7586, 0.3547], ["Ga", 0.2549, 0.5025, 0.3567], ["Ga", 0.4993, 0.2488, 0.3591], ["Ga", 0.751, 0.0087, 0.3627], ["Ga", 0.5052, 0.7566, 0.3597], ["Ga", 0.7438, 0.4987, 0.3545], ["As", 0.125, 0.125, 0.3121], ["As", 0.375, 0.375, 0.3121], ["As", 0.125, 0.625, 0.3121], ["As", 0.375, 0.875, 0.3121], ["As", 0.625, 0.125, 0.3121], ["As", 0.875, 0.375, 0.3121], ["As", 0.625, 0.625, 0.3121], ["As", 0.875, 0.875, 0.3121], ["Ga", 0.0, 0.0, 0.2675], ["Ga", 0.25, 0.25, 0.2675], ["Ga", 0.0, 0.5, 0.2675], ["Ga", 0.25, 0.75, 0.2675], ["Ga", 0.5, 0.0, 0.2675], ["Ga", 0.75, 0.25, 0.2675], ["Ga", 0.5, 0.5, 0.2675], ["Ga", 0.75, 0.75, 0.2675], ["As", 0.125, 0.375, 0.2229], ["As", 0.375, 0.125, 0.2229], ["As", 0.125, 0.875, 0.2229], ["As", 0.375, 0.625, 0.2229], ["As", 0.625, 0.375, 0.2229], ["As", 0.875, 0.125, 0.2229], ["As", 0.625, 0.875, 0.2229], ["As", 0.875, 0.625, 0.2229], ["Ga", 0.0, 0.25, 0.1783], ["Ga", 0.25, 0.0, 0.1783], ["Ga", 0.0, 0.75, 0.1783], ["Ga", 0.25, 0.5, 0.1783], ["Ga", 0.5, 0.25, 0.1783], ["Ga", 0.75, 0.0, 0.1783], ["Ga", 0.5, 0.75, 0.1783], ["Ga", 0.75, 0.5, 0.1783], ["As", 0.125, 0.125, 0.1338], ["As", 0.375, 0.375, 0.1338], ["As", 0.125, 0.625, 0.1338], ["As", 0.375, 0.875, 0.1338], ["As", 0.625, 0.125, 0.1338], ["As", 0.875, 0.375, 0.1338], ["As", 0.625, 0.625, 0.1338], ["As", 0.875, 0.875, 0.1338], ["Ga", 0.994, 0.0013, 0.0857], ["Ga", 0.2411, 0.2554, 0.0882], ["Ga", 0.0103, 0.4917, 0.091], ["Ga", 0.2512, 0.748, 0.088], ["Ga", 0.5002, 0.9988, 0.0909], ["Ga", 0.7549, 0.2424, 0.0894], ["Ga", 0.4971, 0.5051, 0.0891], ["Ga", 0.7482, 0.7532, 0.0906], ["As", 0.1314, 0.3847, 0.0406], ["As", 0.3654, 0.1192, 0.0466], ["As", 0.1205, 0.8644, 0.0413], ["As", 0.3745, 0.6245, 0.04], ["As", 0.6315, 0.3769, 0.0495], ["As", 0.869, 0.1273, 0.0385], ["As", 0.6386, 0.8926, 0.0485], ["As", 0.8789, 0.6159, 0.0525], ["Ga", 0.9785, 0.2818, 0.9987], ["Ga", 0.2649, 0.9739, 0.0012], ["Ga", 0.0227, 0.6958, 0.0048], ["Ga", 0.2627, 0.5038, 0.9862], ["Ga", 0.4716, 0.2804, 0.0169], ["Ga", 0.7445, 0.02, 0.9845], ["Ga", 0.4983, 0.7784, 0.0107], ["Ga", 0.7744, 0.4819, 0.0061], ["Al", 0.875, 0.5526, 0.5211], ["Al", 0.8713, 0.8799, 0.6231], ["Ta", 0.6585, 0.0084, 0.5623], ["Al", 0.1209, 0.8156, 0.59], ["O", 0.0802, 0.6374, 0.7856], ["Ta", 0.1729, 0.2845, 0.5944], ["O", 0.1587, 0.5947, 0.879], ["O", 0.5058, 0.9471, 0.572], ["Ta", 0.4079, 0.4797, 0.5668], ["Al", 0.5356, 0.6775, 0.5235], ["Ta", 0.1867, 0.1708, 0.9176], ["O", 0.3223, 0.4923, 0.9241], ["O", 0.455, 0.8005, 0.504], ["O", 0.8546, 0.2773, 0.899], ["O", 0.3752, 0.9228, 0.8063], ["O", 0.4667, 0.1538, 0.8239], ["O", 0.4646, 0.5337, 0.5095], ["O", 0.4028, 0.6513, 0.5716], ["Al", 0.3805, 0.8629, 0.6852], ["O", 0.6324, 0.0136, 0.6338], ["O", 0.6548, 0.4115, 0.7057], ["O", 0.2478, 0.7981, 0.6671], ["O", 0.347, 0.1, 0.7469], ["O", 0.7878, 0.864, 0.9779], ["O", 0.8168, 0.3158, 0.7503], ["O", 0.281, 0.2597, 0.8086], ["Ta", 0.9434, 0.6699, 0.751], ["Al", 0.4189, 0.1379, 0.6994], ["O", 0.9867, 0.3538, 0.6782], ["Ta", 0.5006, 0.9197, 0.9319], ["Al", 0.8652, 0.1883, 0.7793], ["Al", 0.3218, 0.8627, 0.5241], ["Ta", 0.8234, 0.4069, 0.6971], ["Ta", 0.3169, 0.7744, 0.8169], ["Ta", 0.3102, 0.5117, 0.8622], ["O", 0.4201, 0.3763, 0.87], ["O", 0.3952, 0.0179, 0.6639], ["Ta", 0.6963, 0.3238, 0.5517], ["O", 0.5769, 0.782, 0.9492], ["O", 0.1433, 0.0943, 0.7906], ["O", 0.9736, 0.4029, 0.8231], ["Al", 0.4206, 0.3613, 0.929], ["O", 0.8677, 0.9852, 0.6639], ["O", 0.0481, 0.0376, 0.8931], ["Al", 0.0862, 0.0694, 0.7389], ["Ta", 0.3128, 0.0859, 0.8041], ["O", 0.0644, 0.3, 0.7572], ["O", 0.2156, 0.0142, 0.9474], ["O", 0.5613, 0.9812, 0.8809], ["O", 0.2678, 0.8575, 0.5771], ["O", 0.83, 0.071, 0.9374], ["O", 0.4453, 0.5429, 0.7143], ["O", 0.8998, 0.6055, 0.5795], ["Al", 0.9363, 0.3442, 0.6165], ["O", 0.1274, 0.5985, 0.9707], ["O", 0.8333, 0.2917, 0.5799], ["O", 0.1077, 0.7972, 0.9201], ["Ta", 0.7027, 0.3464, 0.8957], ["O", 0.2553, 0.0674, 0.8657], ["O", 0.6415, 0.6896, 0.5645], ["O", 0.7156, 0.4925, 0.8703], ["O", 0.8042, 0.9432, 0.5786], ["O", 0.0791, 0.2199, 0.9582], ["O", 0.1516, 0.1181, 0.4711], ["Ta", 0.6222, 0.0718, 0.8348], ["Al", 0.5882, 0.9526, 0.7418], ["O", 0.352, 0.8738, 0.9013], ["O", 0.5599, 0.1042, 0.7222], ["O", 0.5325, 0.3194, 0.7731], ["O", 0.6051, 0.9538, 0.7963], ["O", 0.4483, 0.806, 0.6384], ["O", 0.2064, 0.7967, 0.4932], ["O", 0.2362, 0.4385, 0.7274], ["Al", 0.0566, 0.5742, 0.5775], ["O", 0.6368, 0.1683, 0.5675], ["O", 0.3912, 0.3864, 0.9857], ["O", 0.1761, 0.8276, 0.8395], ["O", 0.2308, 0.3125, 0.6484], ["O", 0.8531, 0.5497, 0.7232], ["O", 0.2643, 0.4076, 0.5607], ["Ta", 0.1018, 0.2797, 0.8155], ["O", 0.9731, 0.8965, 0.469], ["O", 0.3826, 0.6629, 0.855], ["O", 0.0562, 0.4272, 0.594], ["O", 0.3325, 0.231, 0.9298], ["O", 0.5405, 0.3812, 0.5712], ["O", 0.5866, 0.0295, 0.9639], ["Al", 0.2735, 0.1336, 0.5097], ["O", 0.0371, 0.5865, 0.5223], ["O", 0.3955, 0.8876, 0.9834], ["O", 0.623, 0.6462, 0.4746], ["O", 0.4691, 0.2862, 0.6864], ["Al", 0.7303, 0.061, 0.6725], ["O", 0.3951, 0.4818, 0.6283], ["O", 0.8741, 0.6192, 0.8104], ["O", 0.7262, 0.9651, 0.7185], ["O", 0.1642, 0.1605, 0.7041], ["Ta", 0.7382, 0.6146, 0.6039], ["O", 0.9473, 0.5896, 0.8846], ["O", 0.7442, 0.4904, 0.5456], ["O", 0.3063, 0.6826, 0.7697], ["O", 0.6175, 0.546, 0.6399], ["O", 0.879, 0.8166, 0.7513], ["Al", 0.8054, 0.6139, 0.8599], ["O", 0.2351, 0.1602, 0.5623], ["O", 0.4751, 0.8631, 0.7262], ["Ta", 0.898, 0.1159, 0.8877], ["Ta", 0.5043, 0.4533, 0.6721], ["Al", 0.059, 0.6484, 0.9215], ["Al", 0.3374, 0.5317, 0.7545], ["O", 0.1235, 0.271, 0.8761], ["Al", 0.3258, 0.7371, 0.611], ["Ta", 0.0374, 0.5486, 0.8338], ["O", 0.9294, 0.6917, 0.9548], ["O", 0.6446, 0.2446, 0.8574], ["Ta", 0.7635, 0.7289, 0.947], ["O", 0.9524, 0.185, 0.8256], ["O", 0.0324, 0.2174, 0.6103], ["Ta", 0.6406, 0.2516, 0.7374], ["O", 0.7896, 0.7467, 0.6328], ["O", 0.3867, 0.476, 0.8037], ["O", 0.8576, 0.6943, 0.4925], ["O", 0.7106, 0.1573, 0.7838], ["O", 0.3597, 0.0023, 0.5022], ["O", 0.1672, 0.6669, 0.5999], ["Al", 0.0989, 0.8167, 0.6811], ["O", 0.7547, 0.7347, 0.8884], ["O", 0.579, 0.345, 0.9351], ["Ta", 0.0217, 0.7601, 0.4959], ["O", 0.7045, 0.5899, 0.9703], ["O", 0.8253, 0.4503, 0.6387], ["O", 0.0844, 0.6586, 0.4476], ["O", 0.0387, 0.6908, 0.704], ["O", 0.028, 0.8496, 0.6319], ["O", 0.7842, 0.0446, 0.8538], ["O", 0.181, 0.4469, 0.8263], ["O", 0.7426, 0.2141, 0.6838], ["O", 0.6423, 0.9868, 0.5042], ["Ta", 0.1414, 0.3229, 0.7022], ["Al", 0.4936, 0.9523, 0.626], ["Ta", 0.1899, 0.9157, 0.8945], ["O", 0.8919, 0.4477, 0.4746], ["Al", 0.4308, 0.3205, 0.8158], ["O", 0.0257, 0.8262, 0.549], ["O", 0.8656, 0.3804, 0.9774], ["O", 0.7154, 0.2795, 0.4968], ["Al", 0.8856, 0.9487, 0.7202], ["O", 0.9301, 0.0845, 0.7456], ["O", 0.0615, 0.9305, 0.7159], ["O", 0.3283, 0.2615, 0.4871]]}, "structure_after_r2scan": {"lattice_angstrom": [[11.336, 0.0, 0.0], [0.0, 11.336, 0.0], [0.0, 0.0, 31.784]], "sites_fractional": [["Ga", 0.0513, 0.0228, 0.4474], ["Ga", 0.2618, 0.2406, 0.4426], ["Ga", 0.0052, 0.5174, 0.4373], ["Ga", 0.2294, 0.7395, 0.4393], ["Ga", 0.5101, 0.9149, 0.4739], ["Ga", 0.8071, 0.3114, 0.4488], ["Ga", 0.5263, 0.5183, 0.4412], ["Ga", 0.7478, 0.714, 0.4494], ["As", 0.1351, 0.377, 0.4033], ["As", 0.3973, 0.1149, 0.4044], ["As", 0.1391, 0.8898, 0.3954], ["As", 0.3779, 0.6266, 0.401], ["As", 0.638, 0.3735, 0.403], ["As", 0.8936, 0.1395, 0.4094], ["As", 0.629, 0.8681, 0.4096], ["As", 0.8716, 0.6283, 0.3938], ["Ga", 0.0055, 0.2523, 0.3575], ["Ga", 0.2668, 0.0156, 0.3551], ["Ga", 0.0046, 0.7592, 0.3558], ["Ga", 0.2538, 0.5016, 0.3562], ["Ga", 0.5, 0.2477, 0.358], ["Ga", 0.7536, 0.007, 0.3627], ["Ga", 0.505, 0.756, 0.3581], ["Ga", 0.7475, 0.499, 0.3543], ["As", 0.125, 0.125, 0.3121], ["As", 0.375, 0.375, 0.3121], ["As", 0.125, 0.625, 0.3121], ["As", 0.375, 0.875, 0.3121], ["As", 0.625, 0.125, 0.3121], ["As", 0.875, 0.375, 0.3121], ["As", 0.625, 0.625, 0.3121], ["As", 0.875, 0.875, 0.3121], ["Ga", 0.0, 0.0, 0.2675], ["Ga", 0.25, 0.25, 0.2675], ["Ga", 0.0, 0.5, 0.2675], ["Ga", 0.25, 0.75, 0.2675], ["Ga", 0.5, 0.0, 0.2675], ["Ga", 0.75, 0.25, 0.2675], ["Ga", 0.5, 0.5, 0.2675], ["Ga", 0.75, 0.75, 0.2675], ["As", 0.125, 0.375, 0.2229], ["As", 0.375, 0.125, 0.2229], ["As", 0.125, 0.875, 0.2229], ["As", 0.375, 0.625, 0.2229], ["As", 0.625, 0.375, 0.2229], ["As", 0.875, 0.125, 0.2229], ["As", 0.625, 0.875, 0.2229], ["As", 0.875, 0.625, 0.2229], ["Ga", 0.0, 0.25, 0.1783], ["Ga", 0.25, 0.0, 0.1783], ["Ga", 0.0, 0.75, 0.1783], ["Ga", 0.25, 0.5, 0.1783], ["Ga", 0.5, 0.25, 0.1783], ["Ga", 0.75, 0.0, 0.1783], ["Ga", 0.5, 0.75, 0.1783], ["Ga", 0.75, 0.5, 0.1783], ["As", 0.125, 0.125, 0.1338], ["As", 0.375, 0.375, 0.1338], ["As", 0.125, 0.625, 0.1338], ["As", 0.375, 0.875, 0.1338], ["As", 0.625, 0.125, 0.1338], ["As", 0.875, 0.375, 0.1338], ["As", 0.625, 0.625, 0.1338], ["As", 0.875, 0.875, 0.1338], ["Ga", 0.9935, 0.0005, 0.0853], ["Ga", 0.2497, 0.2478, 0.0875], ["Ga", 0.0067, 0.4935, 0.0918], ["Ga", 0.2464, 0.7514, 0.0892], ["Ga", 0.4973, 0.0049, 0.089], ["Ga", 0.7506, 0.2437, 0.0878], ["Ga", 0.4991, 0.5012, 0.0898], ["Ga", 0.748, 0.7532, 0.0905], ["As", 0.1195, 0.3692, 0.0441], ["As", 0.376, 0.1293, 0.0391], ["As", 0.1199, 0.8642, 0.0398], ["As", 0.3684, 0.6199, 0.0443], ["As", 0.6259, 0.378, 0.0457], ["As", 0.8631, 0.121, 0.0376], ["As", 0.6368, 0.8911, 0.0479], ["As", 0.8788, 0.6175, 0.0515], ["Ga", 0.9691, 0.2741, 0.9978], ["Ga", 0.2659, 0.975, 0.9998], ["Ga", 0.0225, 0.6943, 0.0028], ["Ga", 0.2458, 0.4899, 0.9994], ["Ga", 0.482, 0.2925, 0.9991], ["Ga", 0.7423, 0.0106, 0.9815], ["Ga", 0.4839, 0.7797, 0.018], ["Ga", 0.7755, 0.4822, 0.0056], ["Al", 0.8709, 0.5411, 0.5199], ["Al", 0.8548, 0.8279, 0.6235], ["Ta", 0.653, 0.9602, 0.5621], ["Al", 0.135, 0.7852, 0.6036], ["O", 0.0771, 0.6353, 0.7943], ["Ta", 0.1642, 0.279, 0.5939], ["O", 0.1559, 0.578, 0.8777], ["O", 0.4887, 0.9026, 0.5671], ["Ta", 0.3861, 0.4113, 0.5419], ["Al", 0.5203, 0.6405, 0.518], ["Ta", 0.1635, 0.1521, 0.915], ["O", 0.3619, 0.509, 0.9071], ["O", 0.4463, 0.7721, 0.4994], ["O", 0.8284, 0.2604, 0.896], ["O", 0.325, 0.8872, 0.7926], ["O", 0.4437, 0.1284, 0.8148], ["O", 0.4525, 0.4998, 0.494], ["O", 0.401, 0.5874, 0.5587], ["Al", 0.3548, 0.816, 0.6813], ["O", 0.6137, 0.9494, 0.6295], ["O", 0.6293, 0.3718, 0.6934], ["O", 0.2097, 0.7921, 0.6637], ["O", 0.3113, 0.072, 0.74], ["O", 0.7909, 0.8556, 0.9772], ["O", 0.7872, 0.2898, 0.7407], ["O", 0.254, 0.2346, 0.8013], ["Ta", 0.9241, 0.643, 0.7575], ["Al", 0.3973, 0.0893, 0.6943], ["O", 0.9478, 0.322, 0.6763], ["Ta", 0.4946, 0.9104, 0.9303], ["Al", 0.8478, 0.1714, 0.7716], ["Al", 0.3325, 0.8513, 0.5268], ["Ta", 0.7934, 0.4044, 0.6954], ["Ta", 0.2489, 0.7435, 0.7978], ["Ta", 0.3093, 0.4999, 0.8521], ["O", 0.4132, 0.3572, 0.858], ["O", 0.3811, 0.9679, 0.6588], ["Ta", 0.6941, 0.2863, 0.5486], ["O", 0.5872, 0.7813, 0.9384], ["O", 0.1178, 0.0676, 0.7892], ["O", 0.9713, 0.3868, 0.8115], ["Al", 0.4003, 0.3606, 0.9196], ["O", 0.846, 0.9322, 0.6649], ["O", 0.0344, 0.0081, 0.893], ["Al", 0.0547, 0.0406, 0.7385], ["Ta", 0.2913, 0.0569, 0.7992], ["O", 0.0153, 0.2445, 0.7541], ["O", 0.2138, 0.0102, 0.9451], ["O", 0.5367, 0.9873, 0.8793], ["O", 0.2771, 0.817, 0.5778], ["O", 0.8277, 0.0615, 0.9344], ["O", 0.3954, 0.4852, 0.6951], ["O", 0.8866, 0.5926, 0.5769], ["Al", 0.9215, 0.3271, 0.6171], ["O", 0.1271, 0.5814, 0.9723], ["O", 0.7995, 0.2678, 0.5922], ["O", 0.114, 0.7755, 0.9221], ["Ta", 0.6777, 0.3207, 0.8945], ["O", 0.2421, 0.0476, 0.8609], ["O", 0.6282, 0.6577, 0.5586], ["O", 0.6974, 0.4703, 0.8722], ["O", 0.7995, 0.8988, 0.5785], ["O", 0.0661, 0.2108, 0.9563], ["O", 0.167, 0.1218, 0.4739], ["Ta", 0.6066, 0.0532, 0.8307], ["Al", 0.5591, 0.9114, 0.7419], ["O", 0.3446, 0.8594, 0.9017], ["O", 0.5289, 0.0606, 0.7231], ["O", 0.504, 0.2902, 0.7614], ["O", 0.5799, 0.9256, 0.7963], ["O", 0.4234, 0.7464, 0.6356], ["O", 0.2106, 0.7914, 0.4957], ["O", 0.1848, 0.4016, 0.7294], ["Al", 0.0469, 0.5597, 0.5778], ["O", 0.644, 0.1217, 0.5615], ["O", 0.3646, 0.3904, 0.9768], ["O", 0.1471, 0.8179, 0.8388], ["O", 0.2029, 0.2974, 0.6514], ["O", 0.8192, 0.5367, 0.7281], ["O", 0.2218, 0.3924, 0.5504], ["Ta", 0.0806, 0.2508, 0.8121], ["O", 0.9892, 0.9002, 0.4794], ["O", 0.3462, 0.6583, 0.8325], ["O", 0.0392, 0.4178, 0.5985], ["O", 0.2933, 0.2464, 0.9175], ["O", 0.5291, 0.3286, 0.5506], ["O", 0.5844, 0.0208, 0.9616], ["Al", 0.2855, 0.125, 0.5133], ["O", 0.0339, 0.572, 0.5227], ["O", 0.3941, 0.8786, 0.9835], ["O", 0.6222, 0.6253, 0.4712], ["O", 0.4519, 0.2315, 0.676], ["Al", 0.7042, 0.0001, 0.6701], ["O", 0.3829, 0.397, 0.6072], ["O", 0.8689, 0.5885, 0.8146], ["O", 0.6974, 0.9148, 0.718], ["O", 0.1211, 0.1222, 0.698], ["Ta", 0.7201, 0.5786, 0.5988], ["O", 0.9441, 0.5485, 0.8882], ["O", 0.746, 0.4559, 0.5435], ["O", 0.2687, 0.6519, 0.7482], ["O", 0.5901, 0.4924, 0.6265], ["O", 0.8551, 0.7844, 0.7566], ["Al", 0.8011, 0.5812, 0.8642], ["O", 0.2446, 0.1549, 0.5656], ["O", 0.4522, 0.8203, 0.722], ["Ta", 0.891, 0.1003, 0.8827], ["Ta", 0.4748, 0.3953, 0.6563], ["Al", 0.061, 0.6281, 0.9225], ["Al", 0.3036, 0.4991, 0.741], ["O", 0.0637, 0.2201, 0.8714], ["Al", 0.3308, 0.6735, 0.5971], ["Ta", 0.0338, 0.522, 0.8374], ["O", 0.9308, 0.6795, 0.9533], ["O", 0.6209, 0.2275, 0.8536], ["Ta", 0.7623, 0.723, 0.945], ["O", 0.919, 0.1659, 0.8206], ["O", 0.0224, 0.2059, 0.6025], ["Ta", 0.6166, 0.2111, 0.7287], ["O", 0.7584, 0.7056, 0.6327], ["O", 0.357, 0.4523, 0.7914], ["O", 0.8596, 0.6887, 0.4937], ["O", 0.6905, 0.1345, 0.7783], ["O", 0.3674, 0.9919, 0.5031], ["O", 0.1752, 0.6292, 0.6012], ["Al", 0.071, 0.782, 0.6859], ["O", 0.7677, 0.7154, 0.8864], ["O", 0.548, 0.3125, 0.9367], ["Ta", 0.0299, 0.7544, 0.502], ["O", 0.7034, 0.5858, 0.9686], ["O", 0.816, 0.451, 0.6387], ["O", 0.0878, 0.657, 0.4511], ["O", 0.0243, 0.6541, 0.7116], ["O", 0.0038, 0.7892, 0.6354], ["O", 0.765, 0.0266, 0.853], ["O", 0.1667, 0.4062, 0.8362], ["O", 0.7037, 0.1504, 0.6801], ["O", 0.6465, 0.9314, 0.5045], ["Ta", 0.1007, 0.2844, 0.7004], ["Al", 0.4712, 0.8943, 0.6208], ["Ta", 0.1842, 0.8931, 0.8914], ["O", 0.8918, 0.4421, 0.4729], ["Al", 0.4064, 0.2962, 0.805], ["O", 0.0479, 0.7963, 0.5575], ["O", 0.8605, 0.3757, 0.9765], ["O", 0.7497, 0.2449, 0.4967], ["Al", 0.8574, 0.9104, 0.7221], ["O", 0.8977, 0.0483, 0.7436], ["O", 0.0339, 0.8935, 0.7208], ["O", 0.3426, 0.2671, 0.4958]]}, "definitions": "The barrier for holes is the channel's valence edge less the insulator's, and that for electrons is the insulator's conduction edge less the channel's. By our own rule, the glass's valence edge passes over one filled level for every 20 anions, which in oxides usually puts it 0.2 to 0.7 eV under the highest, and with nitrogen can put it further. Its conduction edge passes over up to as many empty levels that are spread over fewer than ten atoms.", "run_times": ["r²SCAN and HSE06 on the channel's crystal in our DFT code (8 atoms): 46 s on 16 vCPUs (Intel Xeon).", "melt, quench and vibrations of the glass with PET-MAD, 6 runs (108 atoms): 1,697 to 1,790 s each on 4 vCPUs (AMD EPYC).", "r²SCAN relaxation of the glass in our DFT code, 6 runs (108 atoms): 125 to 575 s each on 16 vCPUs (AMD EPYC).", "levels of the glass in our DFT code, once with HSE06 and twice with dielectric-dependent PBE0, 6 runs (108 atoms): 189 to 618 s each on 16 vCPUs (AMD EPYC, Intel Xeon).", "melt and quench of the insulator on the channel with PET-MAD, 10 runs (238 atoms): 614 to 1,431 s each on 16 vCPUs (AMD EPYC, Intel Xeon).", "r²SCAN relaxation of the stack in our DFT code, 10 runs (238 atoms): 242 to 661 s each on 16 vCPUs (AMD EPYC, Intel Xeon)."]}